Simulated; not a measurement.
{"formula": "Rh2MnSn", "space_group": "Fm-3m", "property": "relaxed structure and ground state", "method": {"name": "HSEsol", "program": "dft", "in_general": "The crystal is relaxed with density functional theory in a plane-wave PAW code, using HSEsol, a hybrid of PBEsol with a quarter of exact exchange at short range, with spin. DFT starts from a learned potential's guess (PET-MAD or PET-OMat) where that lies near the starting structure, and from the starting structure too where the guess goes far. A few collinear magnetic orders are tried wherever a moment survives, and the relaxation keeps the starting symmetry unless such an order lowers it. All this is at 0 K, for perfectly ordered crystals, without zero-point energy, spin–orbit coupling, a Hubbard U or long-range dispersion forces. Here r²SCAN relaxes each crystal first and searches its magnetic orders. HSEsol then relaxes it again on a coarser k-mesh, and its energy is corrected to the usual mesh by the change that r²SCAN shows between the two. In HSE06, where we tested it, that leaves an error of about 2 meV per atom in an insulator, and up to 20 in a metal. Where both functionals give a crystal no moments and a gap of over 0.15 eV, and r²SCAN shows that the coarser mesh displaces its structure, that is corrected in the same way.", "caveats": ["In a magnetic alloy or element, HSEsol has several states of the d orbitals, and one of lower symmetry may lie below this one. In our tests in HSE06 one did in four of eight such metals, by 0.04 to 0.21 eV per atom. Opposed spins can themselves lower the symmetry and reach such a state, so the difference between the two orders may be off by as much.", "HSEsol keeps HSE06's screening length, which HSE06's authors chose partly by its agreement with 13 solids' measured band gaps."]}, "notes": ["In a magnetic alloy or element, HSEsol has several states of the d orbitals, and one of lower symmetry may lie below this one. In our tests in HSE06 one did in four of eight such metals, by 0.04 to 0.21 eV per atom. Opposed spins can themselves lower the symmetry and reach such a state, so the difference between the two orders may be off by as much.", "HSEsol began from r²SCAN's result, and ran on a coarser k-mesh. Its energy is corrected to the usual mesh by the change that r²SCAN shows between the two, which in a metal leaves it uncertain by 5 to 20 meV per atom."], "structure": {"cell": {"a": 6.202}, "sites": [["Rh", "8c", 0.25, 0.25, 0.25], ["Mn", "4a", 0, 0, 0], ["Sn", "4b", 0.5, 0.5, 0.5]], "relaxed_in": "HSEsol", "starting_structure": "a measured one from the Crystallography Open Database", "before_relaxation": {"space_group": "Fm-3m", "cell": {"a": 6.242}, "sites": [["Rh", "8c", 0.25, 0.25, 0.25], ["Mn", "4a", 0, 0, 0], ["Sn", "4b", 0.5, 0.5, 0.5]]}}, "values": {"volume_Å3_per_atom": 14.91, "density_g_per_cm3": 10.56, "formation_energy_eV_per_atom": -0.83, "band_gap_eV": 0.0, "magnetic_order": "ferromagnetic", "net_spin_moment_μB_per_formula_unit": 5.12, "largest_atomic_spin_moment_μB": 4.18}, "measured": ["Measured at an unlisted temperature: a = 6.242 Å (Suits, Solid State Communications 18, 423, 1976; COD 1539535). The relaxed volume is 1.9% smaller."], "notes_on_the_results": {"notes": ["Relaxed Rh₂MnSn: space group Fm-3m, 4 atoms in the primitive cell, 14.91 Å³ per atom, 10.56 g/cm³", "Neighbours: Rh has 4 Sn at 2.69 Å, 4 Mn at 2.69 Å and 6 Rh at 3.10 Å. Mn has 8 Rh at 2.69 Å and 6 Sn at 3.10 Å. Sn has 8 Rh at 2.69 Å and 6 Mn at 3.10 Å.", "Formation energy: −0.830 eV per atom, from fcc Rh (space group Fm-3m), antiferromagnetic δ-Mn (space group Im-3m, not its usual form) and grey Sn (space group Fd-3m).", "Magnetism: ferromagnetic, with a net moment of 5.12 μB per formula unit (μ₀M = 1.001 T). The moments within atomic spheres, whose radii are about 0.4 of each atom's shortest bond and so grow with it, are Rh 0.49, Mn 4.18, Sn −0.03 μB. r²SCAN searched the magnetic orders from six collinear starts, and its best with opposed spins was then relaxed in HSEsol too. In HSEsol that lies 142 meV per Mn above parallel spins, give or take 80 on these k-meshes. In r²SCAN itself, the best order with opposed spins lies 132 meV per Mn above parallel spins.", "r²SCAN had relaxed the crystal to 15.28 Å³ per atom.", "Band gap (HSEsol): none, so it is a metal."]}, "run_times": {"this_calculation": ["r²SCAN single point, 9 runs (spin-polarised): from 5 s (4 atoms, 5×5×5 k-mesh) to 28 s (16 atoms, 128 k-points, light settings) on 4 vCPUs (Intel Xeon), summing to 1.8 min.", "r²SCAN single point, 2 runs (8 atoms, 864 k-points, spin-polarised): 7 to 10 s each on 16 vCPUs (AMD EPYC).", "r²SCAN relaxation, 2 runs (4 atoms, spin-polarised, 4 steps): 7 s (9×9×9 k-mesh) and 16 s (15×15×15 k-mesh) on 4 vCPUs (Intel Xeon 6975P-C).", "r²SCAN relaxation (8 atoms, 338 k-points, spin-polarised, 5 steps): 7 s on 16 vCPUs (AMD EPYC).", "r²SCAN single point (4 atoms, 8×8×8 k-mesh, spin-polarised, light settings): 10 s on 4 vCPUs (Intel Xeon).", "HSEsol single point, 4 runs (spin-polarised): from 45 s (4 atoms, 8×8×8 k-mesh) to 2.4 min (8 atoms, 256 k-points) on 16 vCPUs (AMD EPYC), summing to 6.2 min.", "HSEsol relaxation, 2 runs (spin-polarised, 5 steps): 2.4 min (4 atoms, 8×8×8 k-mesh) and 7.7 min (8 atoms, 256 k-points) on 16 vCPUs (AMD EPYC).", "Together these used 4.6 vCPU-hours."]}}